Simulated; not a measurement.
{"formula": "CrSn(SO4)2", "space_group": "C2/m", "property": "lattice thermal conductivity", "of": {"temperature_K": 300}, "method": {"name": "harmonic phonons by finite displacements in r²SCAN+U", "program": "Our DFT code for the forces and phonopy 4.13 for the interpolation, with our own scripts for the force constants and sums", "known_error": "In our tests of r²SCAN, 11 of 136 crystals with a measured structure had an imaginary mode, and in 7 crystals whose lowest mode was at 20i to 73i cm⁻¹, VASP's lay within 9 cm⁻¹ of it."}, "notes": ["Its magnetic state has less symmetry than its space group, as has any distortion that comes with it, which can split modes, and where it makes two kinds of one named point, the softer is listed.", "Wavevectors q are in the reciprocal axes of the conventional cell.", "The values leave out spin–orbit coupling.", "The remaining notes are on the crystal's structure and ground state.", "In our tests on oxides, the gap in r²SCAN with a U missed measured ones by 0.5 eV on average, and was about as often too wide as too narrow.", "r²SCAN+U can choose the wrong magnetic order, or give one to a crystal that really has none."], "values": {"conductivity_W_per_m_K": null}, "structure": {"cell": {"a": 8.439, "b": 5.21, "c": 7.381, "beta": 91.99}, "sites": [["Cr", "2a", 0, 0, 0], ["Sn", "2c", 0, 0, 0.5], ["S", "4i", 0.3705, 0, 0.7748], ["O", "4i", 0.26, 0, 0.9194], ["O", "4i", 0.2975, 0, 0.59], ["O", "8j", 0.0241, 0.2663, 0.2109]], "relaxed_in": "r²SCAN+U (U = 1 eV on Cr)", "starting_structure": "a calculated one from the Alexandria database"}, "ground_state": {"method": "r²SCAN+U", "program": "our DFT code", "energy_above_hull_meV_per_atom": 171, "magnetic_order": "antiferromagnetic"}, "notes_on_the_results": {"notes": ["No conductivity was calculated, since the Boltzmann equation needs every phonon to be real.", "There are imaginary modes at 8 of the 8 wavevectors that were calculated. The lowest calculated mode is 71i cm⁻¹ at q = (1/2, 1/2, 1/2). It has 51% of its kinetic energy on O and 40% on Sn. O moves furthest. So the crystal would distort at 0 K, unless zero-point motion prevents it. Heat can make such a structure stable, which harmonic phonons can't show."]}, "run_times": {"this_property": ["Our DFT code, r²SCAN+U single point, 178 runs (spin-polarised): from 22 s (24 atoms, 96 k-points) to 1.9 min (48 atoms, 48 k-points) on 16 vCPUs, summing to 2.4 h.", "Our DFT code, PBEsol+U single point, 2 runs (24 atoms, 36 k-points, spin-polarised): 12 to 19 s each on 16 vCPUs.", "Our DFT code, PBEsol+U single point, 2 runs (24 atoms, 16 k-points, spin-polarised, light settings): 10 s each on 4 vCPUs (AMD EPYC).", "Our DFT code, PBEsol+U search for the lowest filling of the orbitals, 2 runs (24 atoms, 12 k-points, spin-polarised, light settings): 7 to 39 s each on 4 vCPUs (AMD EPYC).", "Our DFT code, PBEsol+U relaxation, 2 runs (24 atoms, spin-polarised): 33 s (36 k-points, 9 steps) and 33 s (128 k-points, 2 steps) on 16 vCPUs (Intel Xeon).", "Our DFT code, PBEsol+U single point with band energies, 3 runs (24 atoms, 128 k-points, spin-polarised): from 16 s (bands at 15 k-points) to 35 s (bands at 146 k-points) on 16 vCPUs (AMD EPYC), summing to 73 s.", "Our DFT code, PBEsol+U DFPT permittivity and Born charges with their ground state (24 atoms, 54 k-points, further k-points of its own for the field's response, spin-polarised): 1.9 min on 16 vCPUs (Intel Xeon).", "phonopy, phonon spectrum and thermal properties from given force constants (12 atoms): 7 s on 4 vCPUs (AMD EPYC).", "phonopy, phonon density of states from given force constants (12 atoms): 3 s on 4 vCPUs (AMD EPYC).", "Together these used 39 vCPU-hours."]}}